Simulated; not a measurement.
{"formula": "VCr2Ga2", "space_group": "C2/m", "property": "magnetic moments under pressure", "method": {"name": "r²SCAN, from cells of slightly less and more volume with the shape and atoms relaxed, at 0 K", "program": "dft", "known_error": "In our tests of r²SCAN on three strongly magnetic metals, the net moment's fall with pressure was within 12% of the measured one in two of them, but three times too small in YFe₂, and in 29 crystals whose d ln m/d ln V was 1 or more, another meta-GGA found no magnetic order in half, and typically differed by a factor of two in the rest."}, "notes": ["r²SCAN can give V, Cr or Mn moments that are too large, or that the real metal lacks, and may then make it far too soft. In one test, on ten metals in which a third or more of the atoms were of those elements and had at least 1 μB, three bulk moduli were 24 to 43% below the measured ones, and the rest within 18%.", "The remaining notes are on the crystal's structure and ground state.", "r²SCAN puts the magnetic metals Cr, Fe and Co too low in energy beside many of their compounds, so one that has been made can seem unstable, most of all where that element is among its competing phases.", "r²SCAN can give a metal moments that are too large, or that the real one lacks, and can choose the wrong order.", "r²SCAN's large moments on Cr made several metals' volumes over 5% too large in our tests."], "structure": {"cell": {"a": 8.708, "b": 3.499, "c": 6.356, "beta": 131.38}, "sites": [["V", "2a", 0, 0, 0], ["Cr", "4i", 0.4064, 0, 0.6149], ["Ga", "4i", 0.1995, 0, 0.7918]], "relaxed_in": "r²SCAN", "starting_structure": "a calculated one from the Alexandria database"}, "values": {"log_moment_slope_with_log_volume": 1.01, "hydrostatic_bulk_modulus_GPa": 103}, "ground_state": {"method": "r²SCAN", "program": "dft", "energy_above_hull_meV_per_atom": 9, "magnetic_order": "antiferromagnetic"}, "notes_on_the_results": {"notes": ["With 2% less and more volume (steps of 0.02 in ln V), and the shape and atoms relaxed, in the same magnetic order, the pressure changes by +2.16 and −1.98 GPa, which is a bulk modulus of 103 GPa. Each 1% of volume changes a by 0.24%, b by 0.36% and c by 0.32%, and the angles too.", "The integral of the spin density's size, which is 1.86 μB per atom, changes by −2.07% when squeezed and by +1.98% when stretched, so d ln m/d ln V is 1.01."]}, "run_times": {"this_property": ["r²SCAN relaxation in a fixed cell, 7 runs (10 atoms, 648 k-points, spin-polarised): from 16 s (1 step) to 53 s (4 steps) on 16 vCPUs (Intel Xeon), summing to 4.2 min."]}}